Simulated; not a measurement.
{"formula": "Ba6BiP3", "space_group": "P2_1/m", "property": "Seebeck coefficient against doping and temperature", "of": {"carriers": "holes"}, "method": {"name": "Boltzmann equation at a constant relaxation time, on HSE06's bands with spin–orbit coupling, as our own script fitted them to its levels and r²SCAN's", "program": "The DFT code and BoltzTraP2 26.3.1", "known_error": "In our tests on 16 doped crystals with gaps under 1 eV in r²SCAN, it missed 66 measured coefficients by 20 μV/K in the median, and nine in ten by under 70. Our checks add no k-points between the lines that a note describes, so a value can occasionally be off by several times what they show, above all where many bands cross near an edge, as in a supercell."}, "notes": ["Each mass is that of one parabolic band with as many holes and the same conductivity or Seebeck coefficient. Those are of the holes alone, and count the undoped crystal's own among them.", "While one sign of carrier conducts, the coefficient depends on how the relaxation time changes with energy, and not on its length. The second set of values has scattering in proportion to the density of states, which in doped crystals missed measurements by more, nearly always falling short, and sometimes had the wrong sign.", "The highest power factor is sought among the dopings of 10¹⁷ to 10²¹ per cm³ that give the coefficient the carriers' own sign, and leave the Fermi level within 0.5 eV of the gap.", "Doping only moves the Fermi level in the static crystal's bands, which is crude at 10²¹ per cm³. Phonon drag and polarons are left out, and whether the crystal can be so doped or so heated isn't calculated.", "The remaining notes are on the crystal's structure and ground state.", "Without spin–orbit coupling, the gap in r²SCAN+rVV10 of a compound of Pb, Bi or Po can be far wider than the real one, as it is in PbTe and Bi₂Te₃.", "With spin–orbit coupling a gap in r²SCAN+rVV10 is usually too narrow, so it needn't be nearer the real one than the gap without."], "caution": "Some of these results are doubtful; see the notes after them.", "values": {"net_doping_per_cm3": [1e+18, 1e+19, 1e+20, 1e+21], "seebeck_coefficient_microvolt_per_K": {"300 K": [493, 298, 123, 6], "600 K": [576, 382, 191, 15], "900 K": [278, 408, 225, 25]}, "seebeck_coefficient_with_scattering_by_density_of_states_microvolt_per_K": {"300 K": [434, 242, 93, 12], "600 K": [533, 340, 158, 17], "900 K": [238, 378, 200, 20]}, "seebeck_coefficient_by_axis_microvolt_per_K": {"best conducting": {"300 K": [500, 305, 130, 6], "600 K": [584, 388, 196, 15], "900 K": [404, 418, 228, 25]}, "second": {"300 K": [433, 235, 37, null], "600 K": [473, 295, 97, null], "900 K": [-453, 224, null, null]}, "third": {"300 K": [440, 241, 34, null], "600 K": [471, 292, 85, null], "900 K": [-392, 198, null, null]}}, "conductivity_over_relaxation_time_1e18_per_ohm_m_s": {"300 K": [0.046, 0.45, 3.9, 22], "600 K": [0.037, 0.36, 3.4, 21], "900 K": [0.072, 0.32, 2.9, 18]}, "conductivity_over_relaxation_time_by_axis_1e18_per_ohm_m_s": {"best conducting": {"300 K": [0.12, 1.2, 11, 67], "600 K": [0.1, 1.0, 9.6, 61], "900 K": [0.18, 0.91, 8.6, 55]}, "second": {"300 K": [0.0089, 0.083, 0.44, null], "600 K": [0.0039, 0.037, 0.25, null], "900 K": [0.019, 0.024, null, null]}, "third": {"300 K": [0.0071, 0.067, 0.36, null], "600 K": [0.0032, 0.03, 0.2, null], "900 K": [0.014, 0.019, null, null]}}, "undoped_seebeck_coefficient_microvolt_per_K": {"600 K": 10, "900 K": 89}, "undoped_seebeck_coefficient_with_scattering_by_density_of_states_microvolt_per_K": {"600 K": -147, "900 K": 60}, "undoped_seebeck_coefficient_by_axis_microvolt_per_K": {"best conducting": {"600 K": 283, "900 K": 275}, "second": {"600 K": -686, "900 K": -531}, "third": {"600 K": -644, "900 K": -495}}, "undoped_conductivity_over_relaxation_time_1e18_per_ohm_m_s": {"600 K": 0.0029, "900 K": 0.062}, "undoped_conductivity_over_relaxation_time_by_axis_1e18_per_ohm_m_s": {"best conducting": {"600 K": 0.0062, "900 K": 0.14}, "second": {"600 K": 0.0015, "900 K": 0.025}, "third": {"600 K": 0.001, "900 K": 0.018}}, "undoped_carriers_of_each_sign_per_cm3": {"600 K": 4e+16, "900 K": 1.2e+18}, "fermi_level_below_the_valence_band_top_eV": {"300 K": [-0.08, -0.02, 0.06, 0.31], "600 K": [-0.23, -0.11, 0.03, 0.31], "900 K": [-0.35, -0.21, -0.02, 0.31]}, "conductivity_mass_in_electron_masses": {"300 K": [0.62, 0.63, 0.72, 1.3], "600 K": [0.77, 0.78, 0.84, 1.4], "900 K": [0.91, 0.91, 0.96, 1.5]}, "seebeck_mass_in_electron_masses": {"300 K": [0.99, 1.0, 1.0, null], "600 K": [0.97, 0.97, 0.96, 0.25], "900 K": [0.88, 0.88, 0.85, 0.28]}, "highest_power_factor_over_relaxation_time_1e10_W_per_m_K2_s": {"300 K": 6.2, "600 K": 12, "900 K": 16}, "doping_at_that_power_factor_per_cm3": {"300 K": 6e+19, "600 K": 1e+20, "900 K": 2e+20}, "seebeck_coefficient_at_that_power_factor_microvolt_per_K": {"300 K": 158, "600 K": 168, "900 K": 180}, "gap_of_these_bands_eV": 0.78}, "structure": {"cell": {"a": 12.933, "b": 4.862, "c": 13.396, "beta": 107.54}, "sites": [["Ba", "2e", 0.0304, 0.25, 0.3985], ["Ba", "2e", 0.1053, 0.25, 0.9461], ["Ba", "2e", 0.377, 0.25, 0.5454], ["Ba", "2e", 0.5799, 0.25, 0.9125], ["Ba", "2e", 0.7031, 0.25, 0.2414], ["Ba", "2e", 0.7829, 0.25, 0.7282], ["Bi", "2e", 0.4377, 0.25, 0.2985], ["P", "2e", 0.0415, 0.25, 0.1688], ["P", "2e", 0.3374, 0.25, 0.911], ["P", "2e", 0.8169, 0.25, 0.4945]], "relaxed_in": "r²SCAN+rVV10", "starting_structure": "a calculated one from the Alexandria database"}, "ground_state": {"method": "r²SCAN+rVV10", "program": "dft", "energy_above_hull_meV_per_atom": 18, "magnetic_order": "none"}, "notes_on_the_results": {"notes": ["The bands are r²SCAN's, corrected by a fit to HSE06's own levels at 35 k-points. Near the edges the fit misses a point that is left out of it by about 7 meV, on average.", "The bands have a gap of 0.78 eV, against a gap of 0.56 eV in r²SCAN with spin–orbit coupling. HSE06 was made self-consistent on a thin k-mesh, which can widen a narrow gap by about 0.05 eV.", "The sums count the calculated bands' states within 1.2 eV of the band edges, with BoltzTraP2's limit on the Fermi function's argument (fd._FD_XMAX) set to 60. For the second set, our script finds the mean squared velocity at each energy in bins of 0.005 meV, on up to eight randomly shifted k-meshes.", "BoltzTraP2 interpolated the bands from 550 k-points that symmetry leaves distinct, and misses further points near the edges by about 2 meV. The crystal's lattice planes lie up to 12.8 Å apart, so each k-point near a band edge was put on a line of 16 across the zone, at right angles to those planes. As a check, the sums were repeated with lines of half as many, and with a Fourier series that is smoother from one line to the next, each time with other random shifts. That changes the given tables of Seebeck coefficients and conductivities by 2% or less, with a coefficient's size taken as at least 86 μV/K and at most 500. The values along an axis are null wherever it conducts under 2% as well as the best, since the fit's errors of a few meV can exceed the bands' own dispersion along it. A Seebeck mass is also null where the coefficient is under 10 μV/K in size.", "The undoped crystal's own electrons and holes change the coefficient by 10 μV/K or more up to 10¹⁹ per cm³ at 900 K, and the second set's often at heavier doping and lower temperature too. Those values hang on the gap, and on giving electrons and holes the same relaxation time.", "The undoped values hang on the gap, and the coefficient above all on the assumption that electrons and holes have the same relaxation time. At 600 K the two sets disagree even in its sign, so the bands alone don't settle it. At 600 K they hold only for a perfect crystal, since a real one's defects can outnumber so few carriers. At 300 K so few carriers cross the gap that they aren't given.", "The values without an axis are for grains of all orientations side by side. In so low a symmetry the axes are the conductivity's principal ones, which are found anew at each doping and temperature. It can conduct under 5% as well along the second and along the third as it does at best, so the coefficient there is of little use, and a few carriers of the other sign can set it."]}, "run_times": {"this_property": ["r²SCAN single point (20 atoms, 16 k-points): 22 s on 4 vCPUs (AMD EPYC).", "r²SCAN single point (20 atoms, 48 k-points): 14 s on 16 vCPUs (AMD EPYC).", "r²SCAN single point with band energies, 2 runs (20 atoms, 36 k-points): 16 s (bands at 5 k-points) and 29 s (bands at 71 k-points) on 16 vCPUs (AMD EPYC).", "r²SCAN+SOC single point with band energies, 7 runs (20 atoms, 24 k-points): from 25 s (bands at 18 k-points) to 2.7 min (bands at 68 k-points) on 16 vCPUs, summing to 7.7 min.", "Gaussian-process model of a hybrid's correction to the bands, 3 runs: 1 to 2 s each on 4 vCPUs (Intel Xeon), summing to 4 s.", "HSE06+SOC single point with band energies, 5 runs (20 atoms, 8 k-points, bands at 6 k-points, light settings): 2.0 to 7.0 min each on 32 vCPUs, summing to 21 min.", "r²SCAN+SOC single point with band energies, 6 runs (20 atoms, 24 k-points): from 1.9 min to 4.6 min (both of those: bands at 66 k-points) on 16 vCPUs (Intel Xeon), summing to 19 min.", "BoltzTraP2, band interpolation and Boltzmann transport, 3 runs (20 atoms, 17 bands): from 16 s (295 irreducible k-points) to 20 s (550 irreducible k-points) on 4 vCPUs (AMD EPYC), summing to 55 s.", "Together these used 19 vCPU-hours."]}}